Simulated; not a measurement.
{"formula": "Pt4B", "space_group": "P4/nmm", "property": "plasma frequency and Fermi velocity", "method": {"name": "r²SCAN", "program": "Our DFT code and BoltzTraP2 26.3.1", "known_error": "In our tests on 28 metals, its plasma frequencies missed the measured ones by 13% in the median and were mostly too high, most of all in the magnets Fe and FeSn, at 1.7 and 2.6 times the measured."}, "notes": ["BoltzTraP2 interpolated the bands from 2394 irreducible k-points. The sums over the Fermi surface are at 300 K, without spin–orbit coupling. The plasma frequency is Drude's, unscreened. All electrons are taken to have one mean free path λ, which isn't calculated. Correlations that make electrons heavier are left out."], "structure": {"origin_choice": 2, "cell": {"a": 3.815, "c": 9.567}, "sites": [["Pt", "2a", 0.75, 0.25, 0], ["Pt", "2c", 0.25, 0.25, 0.4953], ["Pt", "4f", 0.75, 0.25, 0.2774], ["B", "2c", 0.25, 0.25, 0.1442]], "relaxed_in": "r²SCAN", "starting_structure": "a calculated one from the Open Quantum Materials Database"}, "values": {"plasma_frequency_eV": 6.28, "rms_fermi_velocity_1e5_m_per_s": 6.3, "resistivity_times_mean_free_path_1e-16_ohm_m2": 8.4, "lowest_plasma_frequency_eV": 3.78, "highest_plasma_frequency_eV": 7.22, "resistivity_times_mean_free_path_along_best_axis_1e-16_ohm_m2": 6.52, "resistivity_times_mean_free_path_along_worst_axis_1e-16_ohm_m2": 19.9}, "ground_state": {"method": "r²SCAN", "program": "our DFT code", "energy_above_hull_meV_per_atom": 61, "magnetic_order": "none"}, "repeats": [{"of": "a sum over the Fermi surface", "report": ["Fermi surface at 300 K, on the structure that our DFT code relaxed, by BoltzTraP2 on VASP's bands in r²SCAN without spin–orbit coupling.", "The plasma frequency is 7.20 eV in the ab plane and 3.78 along c, with a root mean square of 6.27. The root-mean-square velocity is 6.28 × 10⁵ m/s. On its own k-mesh and at 300 K, this sum has 0.53 states per eV and atom at the Fermi level.", "With one mean free path for all electrons, the resistivity times that path is 6.52 × 10⁻¹⁶ Ω m² in the ab plane and 19.8 along c, with a harmonic mean of 8.40.", "Each run chooses its own uniform k-mesh, which here has 31,850 points, so part of any difference from another run may be the mesh's."], "run_times": {"this_calculation": ["BoltzTraP2, band interpolation and Boltzmann transport, 5 runs (10 atoms, 10 bands): from 9 s (72 irreducible k-points) to 45 s (2,394 irreducible k-points) on 4 vCPUs, summing to 88 s."]}}], "notes_on_the_results": {"notes": ["The plasma frequency is 7.22 eV in the ab plane and 3.78 along c, with a root mean square of 6.28. On their own k-mesh, these sums have 0.53 states per eV and atom at the Fermi level.", "The resistivity times λ is 6.52 × 10⁻¹⁶ Ω m² in the ab plane and 19.9 along c, with a harmonic mean of 8.40.", "The remaining notes are on the crystal's structure and ground state.", "Another structure of this formula, one from our own calculations in space group Pmma, lies 44 meV per atom below the crystal."]}, "run_times": {"this_property": ["Our DFT code, r²SCAN single point with band energies (10 atoms, 300 k-points, bands at 72 k-points): 18 s on 4 vCPUs (AMD EPYC).", "Our DFT code, r²SCAN single point with band energies, 10 runs (10 atoms, 300 k-points): from 11 s (bands at 147 k-points) to 29 s (bands at 910 k-points) on 16 vCPUs (AMD EPYC), summing to 2.9 min.", "BoltzTraP2, band interpolation and Boltzmann transport, 5 runs (10 atoms, 10 bands): from 10 s (147 irreducible k-points) to 68 s (2,394 irreducible k-points) on 4 vCPUs (AMD EPYC), summing to 1.9 min.", "Together these used 55 vCPU-minutes."]}}